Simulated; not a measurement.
{"formula": "Cr(SO4)F", "space_group": "P-1", "property": "electric field gradients and quadrupole couplings", "method": {"name": "r²SCAN+U (U = 1 eV on Cr)", "program": "dft", "known_error": "In our tests on 74 crystals, none a known magnet or with a U, 83 quadrupole couplings lay typically 10% from the measured ones, but small ones can be far off, and in four salts with nearly degenerate d orbitals Fe's Mössbauer splittings were mostly 1.6 to 3 times too large."}, "notes": ["The gradients are for atoms at rest. Vzz is the tensor's principal value of largest size. A coupling is the size of eQVzz/h, for the isotope's tabulated quadrupole moment Q (Stone, IAEA, INDC(NDS)-0833, 2021). A site's number counts its element's sites in the structure's order.", "The gradients are those of the magnetic state, whose order, uneven filling of the orbitals or slight distortion can give a site a gradient or an asymmetry that the structure's symmetry forbids. Where it makes a site's atoms differ, the largest is given. An NQR line leaves out the hyperfine field of that order, which would split it.", "The remaining notes are on the crystal's structure and ground state.", "In our tests on oxides, the gap in r²SCAN with a U missed measured ones by 0.5 eV on average, and was about as often too wide as too narrow.", "r²SCAN+U can choose the wrong magnetic order, or give one to a crystal that really has none."], "caution": "Some of these results are doubtful; see the notes after them.", "values": {"sites": {"Cr1": {"Vzz_1e21_V_per_m2": -0.6, "asymmetry": 0.79, "isotope": "53Cr", "quadrupole_coupling_size_MHz": 2.17, "highest_NQR_line_MHz": 1.19}, "Cr2": {"Vzz_1e21_V_per_m2": -0.92, "asymmetry": 0.41, "isotope": "53Cr", "quadrupole_coupling_size_MHz": 3.34, "highest_NQR_line_MHz": 1.72}, "S": {"Vzz_1e21_V_per_m2": -0.85, "asymmetry": 0.98, "isotope": "33S", "quadrupole_coupling_size_MHz": 1.43, "highest_NQR_line_MHz": 0.825}, "O1": {"Vzz_1e21_V_per_m2": 14.9, "asymmetry": 0.17, "Vzz_axis": "towards a neighbouring S", "isotope": "17O", "quadrupole_coupling_size_MHz": 9.22, "highest_NQR_line_MHz": 2.75}, "O2": {"Vzz_1e21_V_per_m2": 14.4, "asymmetry": 0.21, "Vzz_axis": "towards a neighbouring S", "isotope": "17O", "quadrupole_coupling_size_MHz": 8.92, "highest_NQR_line_MHz": 2.65}, "O3": {"Vzz_1e21_V_per_m2": 14.5, "asymmetry": 0.23, "Vzz_axis": "towards a neighbouring S", "isotope": "17O", "quadrupole_coupling_size_MHz": 8.98, "highest_NQR_line_MHz": 2.67}, "O4": {"Vzz_1e21_V_per_m2": 14.1, "asymmetry": 0.27, "Vzz_axis": "towards a neighbouring S", "isotope": "17O", "quadrupole_coupling_size_MHz": 8.71, "highest_NQR_line_MHz": 2.58}, "F": {"Vzz_1e21_V_per_m2": 12.6, "asymmetry": 0.35}}}, "structure": {"cell": {"a": 5.146, "b": 5.081, "c": 7.279, "alpha": 67.93, "beta": 68.33, "gamma": 83.43}, "sites": [["Cr", "1a", 0, 0, 0], ["Cr", "1g", 0, 0.5, 0.5], ["S", "2i", 0.3577, 0.0674, 0.2627], ["O", "2i", 0.2383, 0.1972, 0.4252], ["O", "2i", 0.2131, 0.1684, 0.1079], ["O", "2i", 0.3445, 0.8452, 0.8451], ["O", "2i", 0.3344, 0.7544, 0.3667], ["F", "2i", 0.0598, 0.3523, 0.7643]], "relaxed_in": "r²SCAN+U (U = 1 eV on Cr)", "starting_structure": "a calculated one from the Open Quantum Materials Database"}, "ground_state": {"method": "r²SCAN+U", "program": "dft", "energy_above_hull_meV_per_atom": 0, "magnetic_order": "antiferromagnetic"}, "notes_on_the_results": {"notes": ["By Löwdin's projections, O1's p orbital along the axis of Vzz holds 1.44 electrons, and the two across it 1.79 each on average; O2's p orbital along the axis of Vzz holds 1.44 electrons, and the two across it 1.78 each on average; O3's p orbital along the axis of Vzz holds 1.44 electrons, and the two across it 1.78 each on average. These counts move charge from anions to cations, so they compare only between sites with like neighbours, and to about 0.03 electron. In our tests such counts followed large changes of a gradient, but not always those of about 10%.", "Where the asymmetry is near 1, Vzz's sign and axis say little."]}, "run_times": {"this_property": ["r²SCAN+U single point with electric field gradients (28 atoms, 140 k-points, spin-polarised): 33 s on 16 vCPUs (AMD EPYC).", "r²SCAN+U single point (28 atoms, 140 k-points, spin-polarised): 49 s on 16 vCPUs (AMD EPYC).", "Together these used 22 vCPU-minutes."]}}